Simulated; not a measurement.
{"formula": "HgZn2Cl6", "space_group": "C2/c", "property": "orbital make-up of the electronic states", "method": {"name": "r²SCAN+rVV10, with Löwdin's projections of the states", "program": "our DFT code", "known_error": "In our tests on 61 crystals, our DFT code and VASP agreed within 0.05 eV on a centre and 1 point on a share nine times in ten, but another choice of orbitals often changes a share by 10 to 60% of itself, and typically moves a centre by 0.1 eV, or by 0.3 for an early metal's d and 0.7 for a metal's p."}, "notes": ["Our DFT code projects the states on free atoms' orbitals, made orthogonal by Löwdin's method, and our own script averages over energy, so counts and shares are approximate.", "A shell's centre is the mean energy of the middle 80% of its filled states, over all its element's atoms, and its marks are the means around their 10% and 90% points. Its count includes its share of the bonds, so a formally empty shell has one too.", "In our tests against measurement (in arXiv:1505.05245 and arXiv:2007.11150), r²SCAN put the d states of Zn and Cd 1.6 to 3.2 eV too high.", "Energies are from the valence-band top, and states are counted down to −17 eV. A shell may have gaps between its marks, so its centre is a mean and needn't be a level. Weight in a distant band can pull a mark far out, and the centre too.", "The shares of the highest filled and the lowest empty state are means over any states that are degenerate with them. Those within 0.3 eV can differ, since a flatter band nearby can outweigh that state.", "These states are calculated without spin–orbit coupling, which would split Hg 5d.", "The remaining notes are on the crystal's structure and ground state.", "The gap of a halide in r²SCAN+rVV10 is typically 25 to 35% too narrow, by our tests."], "caution": "Some of these results are doubtful; see the notes after them.", "values": {"filled_shells": {"Hg 5d": {"electrons_per_atom": 10.0, "centre_eV": -5.07, "lower_mark_eV": -5.6, "upper_mark_eV": -3.0}, "Zn 3d": {"electrons_per_atom": 10.0, "centre_eV": -5.04, "lower_mark_eV": -5.5, "upper_mark_eV": -3.6}, "Cl 3p": {"electrons_per_atom": 5.6, "centre_eV": -1.62, "lower_mark_eV": -4.5, "upper_mark_eV": -0.4}}, "shares_within_0.3_eV_of_the_valence_band_top_percent": {"Cl 3p": 89, "Hg 5d": 7, "Zn 3d": 3, "the rest": 1}, "shares_within_0.3_eV_of_the_conduction_band_bottom_percent": {"Cl 3p": 28, "the rest": 71}, "shares_of_the_highest_filled_state_percent": {"Cl 3p": 87, "Hg 5d": 9, "Zn 3d": 3, "the rest": 1}, "shares_of_the_lowest_empty_state_percent": {"Cl 3p": 25, "the rest": 75}}, "structure": {"cell": {"a": 13.102, "b": 11.524, "c": 6.356, "beta": 110.85}, "sites": [["Hg", "4e", 0, 0.1704, 0.25], ["Zn", "8f", 0.1966, 0.4188, 0.2819], ["Cl", "8f", 0.1208, 0.0729, 0.6205], ["Cl", "8f", 0.131, 0.2548, 0.084], ["Cl", "8f", 0.1299, 0.4195, 0.566]], "relaxed_in": "r²SCAN+rVV10", "starting_structure": "a calculated one from the Alexandria database"}, "ground_state": {"method": "r²SCAN+rVV10", "program": "our DFT code", "energy_above_hull_meV_per_atom": 27, "magnetic_order": "none"}, "notes_on_the_results": {"notes": ["The rest of the states lies in shells that aren't named, such as most elements' outer s, or in no orbital, as between the atoms. At the conduction-band bottom it is so large that the named shells are a poor description. Most metals' empty p shells aren't projected on, so their neighbours' counts and shares take in part of that weight.", "The remaining notes are on the crystal's structure and ground state.", "The crystal's relaxation moved far from the starting structure."]}, "run_times": {"this_property": ["Our DFT code, r²SCAN+rVV10 single point with density of states (18 atoms, 45 k-points, 490-point k-mesh for the density of states): 47 s on 16 vCPUs (Intel Xeon)."]}}